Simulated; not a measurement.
{"formula": "Nb3MoSeS7", "space_group": "R3m", "property": "Bader charges", "method": {"name": "r²SCAN+rVV10, with Bader's analysis of the density", "program": "our DFT code", "known_error": "In our tests on over 100 crystals, our DFT code's and VASP's mean charges of an element differed by 0.01 e in the median, and by about 0.3 e at most, in perchlorates, where our DFT code's match a calculation with all the electrons."}, "notes": ["Sites are numbered by element in the order of the structure's list, and are given only where an element's atoms differ by 0.05 e or more.", "A Bader charge is not an oxidation state: in a salt it's usually smaller, and in an alloy it also counts how the atoms share the space.", "Our own script averages the atoms' charges, and gives any maximum of the density on a bond between two like atoms of a non-metal or metalloid to those atoms.", "Electrons between the atoms, as in an electride, count as an atom's unless the density has a maximum there.", "The remaining notes are on the crystal's structure and ground state.", "r²SCAN+rVV10 can give a metal moments that are too large, or that the real one lacks, and can choose the wrong order."], "caution": "The crystal's structure or ground state is in some doubt; see the notes after the results.", "values": {"mean_charges_e": {"Nb": 1.72, "Mo": 1.22, "Se": -0.49, "S": -0.84}, "charges_of_unlike_sites_e": {"S1": -0.68, "S2": -0.86, "S3": -0.87, "S4": -0.86, "S5": -0.86, "S6": -0.89, "S7": -0.86}, "mean_basin_volumes_Å3": {"Nb": 12.5, "Mo": 13.5, "Se": 23.7, "S": 22.8}}, "structure": {"cell": {"a": 3.319, "c": 73.738}, "sites": [["Nb", "3a", 0, 0, 0], ["Nb", "3a", 0, 0, 0.2501], ["Nb", "3a", 0, 0, 0.5003], ["Mo", "3a", 0, 0, 0.7484], ["Se", "3a", 0, 0, 0.1044], ["S", "3a", 0, 0, 0.0616], ["S", "3a", 0, 0, 0.3121], ["S", "3a", 0, 0, 0.3546], ["S", "3a", 0, 0, 0.5622], ["S", "3a", 0, 0, 0.6047], ["S", "3a", 0, 0, 0.8124], ["S", "3a", 0, 0, 0.8548]], "relaxed_in": "r²SCAN+rVV10", "starting_structure": "a calculated one, made by putting other elements into a structure from the Materials Project or the Crystallography Open Database and relaxing it with the learned potential PET-OMat"}, "ground_state": {"method": "r²SCAN+rVV10", "program": "our DFT code", "energy_above_hull_meV_per_atom": 15, "magnetic_order": "ferromagnetic", "kind_of_order_is_decided_in_this_method": false}, "notes_on_the_results": {"notes": ["The remaining notes are on the crystal's structure and ground state.", "The crystal's relaxation moved far from the starting structure.", "The magnetic order is undecided, since the lowest states are too close to rank with confidence."]}, "run_times": {"this_property": ["Our DFT code, r²SCAN+rVV10 single point with Bader charges (12 atoms, 512 k-points, spin-polarised): 1.7 min on 16 vCPUs (AMD EPYC)."]}}